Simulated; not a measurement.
{"formula": "PdIn", "space_group": "Pm-3m", "property": "surface energy and work function", "of": {"face": "(1 1 1)", "termination": "half a plane of Pd, with In at 0.94 Å beneath it as cut"}, "method": {"name": "r²SCAN on a slab", "program": "dft", "known_error": "In our r²SCAN tests, work functions were 0.2 eV too low on average and up to 0.7 (37 faces of 16 crystals), and five elements' mean surface energies within 21% of measurement; compounds' are untested."}, "notes": ["The surface stress is rough: in our test on one face of a metal, it went from 0.8 to 1.9 N/m with the mesh and the thickness.", "The cut leaves half of one plane on each side, and a face that ends in a whole plane can have very different values.", "The cut breaks 32.5 Pd–In (2.83 Å), 16.2 In–In (3.27 Å) and 16.2 Pd–Pd (3.27 Å) bonds per nm², for the two new faces together.", "The slab is bare and stoichiometric. A learned potential (PET-OMat) chose its cut and starting positions, from which r²SCAN relaxed it. A reconstruction may have been missed, and no other thickness was tried.", "The remaining notes are on the crystal's structure and ground state.", "A real form can lie above another if it is made at high pressure or temperature. DFT can also misrank two forms, as r²SCAN puts rutile above anatase, and hcp Co above bcc."], "caution": "The crystal's structure or ground state is in some doubt; see the notes after the results.", "values": {"surface_energy_J_per_m2": 1.01, "work_function_eV": 4.43, "tensile_surface_stress_averaged_over_directions_N_per_m": 2.3, "outer_atoms_move_out_from_slab_middle_A": {"Pd": -0.41}}, "structure": {"cell": {"a": 3.267}, "sites": [["Pd", "1a", 0, 0, 0], ["In", "1b", 0.5, 0.5, 0.5]], "relaxed_in": "r²SCAN", "starting_structure": "a calculated one from the Materials Project", "slab": {"atoms": 32, "thickness_A": 15.1, "surface_cell": {"a": 4.62, "b": 8.0, "gamma": 90.0}}}, "ground_state": {"method": "r²SCAN", "program": "dft", "energy_above_hull_meV_per_atom": 6, "magnetic_order": "none"}, "notes_on_the_results": {"notes": ["Another cut of this face gives 1.07 J/m², as the mean of its two sides.", "The remaining notes are on the crystal's structure and ground state.", "Another structure of this formula, one built by analogy with a form of PdAl, in space group P2_13, lies 6 meV per atom below the crystal."]}, "run_times": {"this_property": ["The learned potential PET-OMat, screening and relaxations of candidate slabs, 3 runs (at most 112 atoms): from 18 s (1 face) to 42 s (7 faces) on 16 vCPUs, summing to 85 s.", "r²SCAN relaxation in a fixed cell, 6 runs (cell with vacuum): from 23 s (10 atoms, 144 k-points, 4 steps) to 96 s (32 atoms, 40 k-points, 4 steps) on 16 vCPUs, summing to 5.3 min.", "r²SCAN single point, 4 runs (cell with vacuum): from 11 s (14 atoms, 204 k-points) to 49 s (32 atoms, 84 k-points) on 16 vCPUs (AMD EPYC), summing to 2.0 min.", "r²SCAN single point, 8 runs: from 4 s (2 atoms, 5,780 k-points) to 35 s (4 atoms, 2,940 k-points) on 4 vCPUs (AMD EPYC), summing to 2.3 min.", "Together these used 2.5 vCPU-hours.", "These runs were for 6 cuts of its faces together."]}}